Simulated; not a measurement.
{"series": "Ions by the loss of Br from InHₙBr, in the gas", "what_changes": "the number of H ligands, n", "about": "These values are gathered from the members' own records, and the series may have further members that aren't given here. A pair of members is compared in the methods that have both. The methods disagree on it if two put it in opposite orders, each by more than any stated margin, and it's otherwise too close to tell if one is within that margin. Signs are counted likewise. A percentage is null where the mean size is within the margin. Agreement between methods doesn't show that they're right.", "quantities": [{"quantity": "the threshold at 0 K of dissociative attachment, with the electron on what is lost, in eV", "methods_and_checks": ["A threshold is the least energy that an electron has to bring for the parts at rest, with no barrier or resonance calculated, and a negative one means that the step gives out energy. Single points in PySCF, in a triple-zeta basis with diffuse functions (quadruple zeta for CCSD(T)), on ωB97X-D3(BJ) structures, with a shared spin–orbit shift and, unless the value is vertical, zero-point energy. A member may never have been made. Each ion has the lowest form that any start reached. Other isomers weren't searched for, and may lie lower. Thresholds of attachment aren't checked against measurements."], "members": [{"member": "e⁻ + InBr → In + Br⁻", "ωB97M-V": 0.54, "PBE0-D3(BJ)": 0.6, "r²SCAN-D4": 0.61, "B2GP-PLYP-D3(BJ)": 0.68, "CCSD(T)": 0.56}, {"member": "e⁻ + InHBr → InH + Br⁻", "ωB97M-V": -1.09, "PBE0-D3(BJ)": -0.96, "r²SCAN-D4": -0.86, "B2GP-PLYP-D3(BJ)": -1.04, "CCSD(T)": -1.15}, {"member": "e⁻ + InH2Br → InH2 + Br⁻", "ωB97M-V": 0.39, "PBE0-D3(BJ)": 0.39, "r²SCAN-D4": 0.35, "B2GP-PLYP-D3(BJ)": 0.45, "CCSD(T)": 0.4}], "agreement": {"margin": 0.05, "all methods": {"on_each_member's_sign": {"agree": 3, "disagree": 0}, "on_each_pair's_order": {"agree": 3, "disagree": 0}}, "PBE0-D3(BJ) against ωB97M-V": {"on_each_member's_sign": {"agree": 3, "disagree": 0}, "on_each_pair's_order": {"agree": 3, "disagree": 0}, "mean_difference": 0.0633, "mean_absolute_difference_as_percent_of_the_mean_size": 9.4, "mean_absolute_difference_in_changes_between_members_as_percent_of_their_mean_size": 8.0}, "r²SCAN-D4 against ωB97M-V": {"on_each_member's_sign": {"agree": 3, "disagree": 0}, "on_each_pair's_order": {"agree": 3, "disagree": 0}, "mean_difference": 0.0867, "mean_absolute_difference_as_percent_of_the_mean_size": 16.8, "mean_absolute_difference_in_changes_between_members_as_percent_of_their_mean_size": 16.6}, "B2GP-PLYP-D3(BJ) against ωB97M-V": {"on_each_member's_sign": {"agree": 3, "disagree": 0}, "on_each_pair's_order": {"agree": 3, "disagree": 0}, "mean_difference": 0.0833, "mean_absolute_difference_as_percent_of_the_mean_size": 12.4, "mean_absolute_difference_in_changes_between_members_as_percent_of_their_mean_size": 5.5}, "CCSD(T) against ωB97M-V": {"on_each_member's_sign": {"agree": 3, "disagree": 0}, "on_each_pair's_order": {"agree": 3, "disagree": 0}, "mean_difference": -0.01, "mean_absolute_difference_as_percent_of_the_mean_size": 4.5, "mean_absolute_difference_in_changes_between_members_as_percent_of_their_mean_size": 4.9}}}, {"quantity": "the threshold at 0 K of dissociative ionisation, in eV", "methods_and_checks": ["A threshold is the least energy that an electron has to bring for the parts at rest, with no barrier or resonance calculated, and a negative one means that the step gives out energy. Single points in PySCF, in a triple-zeta basis with diffuse functions (quadruple zeta for CCSD(T)), on ωB97X-D3(BJ) structures, with a shared spin–orbit shift and, unless the value is vertical, zero-point energy. A member may never have been made. Each ion has the lowest form that any start reached. Other isomers weren't searched for, and may lie lower. The check that follows covers only the members that are marked as within it. On 16 measured thresholds of dissociative ionisation (of halomethanes, three hydrides and three carbonyls), ωB97M-V is off by a mean of 0.25 eV (2.1%), which passes the limit of 3% that was set beforehand, as do its trends."], "members": [{"member": "e⁻ + InBr → In⁺ + Br + 2 e⁻", "ωB97M-V": 9.54, "PBE0-D3(BJ)": 9.68, "r²SCAN-D4": 9.85, "B2GP-PLYP-D3(BJ)": 9.64, "CCSD(T)": 9.57}, {"member": "e⁻ + InHBr → InH⁺ + Br + 2 e⁻", "ωB97M-V": 10.16, "PBE0-D3(BJ)": 10.23, "r²SCAN-D4": 10.34, "B2GP-PLYP-D3(BJ)": 10.14, "CCSD(T)": 10.15}, {"member": "e⁻ + InH2Br → InH2⁺ + Br + 2 e⁻", "ωB97M-V": 10.28, "PBE0-D3(BJ)": 10.36, "r²SCAN-D4": 10.47, "B2GP-PLYP-D3(BJ)": 10.33, "CCSD(T)": 10.34}], "agreement": {"margin": 0.05, "all methods": {"on_each_member's_sign": {"agree": 3, "disagree": 0}, "on_each_pair's_order": {"agree": 3, "disagree": 0}}, "PBE0-D3(BJ) against ωB97M-V": {"on_each_member's_sign": {"agree": 3, "disagree": 0}, "on_each_pair's_order": {"agree": 3, "disagree": 0}, "mean_difference": 0.0967, "mean_absolute_difference_as_percent_of_the_mean_size": 1.0, "mean_absolute_difference_in_changes_between_members_as_percent_of_their_mean_size": 9.5}, "r²SCAN-D4 against ωB97M-V": {"on_each_member's_sign": {"agree": 3, "disagree": 0}, "on_each_pair's_order": {"agree": 3, "disagree": 0}, "mean_difference": 0.227, "mean_absolute_difference_as_percent_of_the_mean_size": 2.3, "mean_absolute_difference_in_changes_between_members_as_percent_of_their_mean_size": 17.6}, "B2GP-PLYP-D3(BJ) against ωB97M-V": {"on_each_member's_sign": {"agree": 3, "disagree": 0}, "on_each_pair's_order": {"agree": 3, "disagree": 0}, "mean_difference": 0.0433, "mean_absolute_difference_as_percent_of_the_mean_size": 0.6, "mean_absolute_difference_in_changes_between_members_as_percent_of_their_mean_size": 16.2}, "CCSD(T) against ωB97M-V": {"on_each_member's_sign": {"agree": 3, "disagree": 0}, "on_each_pair's_order": {"agree": 3, "disagree": 0}, "mean_difference": 0.0267, "mean_absolute_difference_as_percent_of_the_mean_size": 0.3, "mean_absolute_difference_in_changes_between_members_as_percent_of_their_mean_size": 9.5}}}, {"quantity": "the threshold at 0 K of dissociative attachment, with the electron on what remains, in eV", "methods_and_checks": ["A threshold is the least energy that an electron has to bring for the parts at rest, with no barrier or resonance calculated, and a negative one means that the step gives out energy. Single points in PySCF, in a triple-zeta basis with diffuse functions (quadruple zeta for CCSD(T)), on ωB97X-D3(BJ) structures, with a shared spin–orbit shift and, unless the value is vertical, zero-point energy. A member may never have been made. Each ion has the lowest form that any start reached. Other isomers weren't searched for, and may lie lower. Thresholds of attachment aren't checked against measurements."], "members": [{"member": "e⁻ + InBr → In⁻ + Br", "note": "One determinant may give only part of the spin–orbit lowering of the free In⁻, so thresholds that produce it may be too high.", "ωB97M-V": 3.54, "PBE0-D3(BJ)": 3.49, "r²SCAN-D4": 3.49, "B2GP-PLYP-D3(BJ)": 3.68, "CCSD(T)": 3.52}, {"member": "e⁻ + InHBr → InH⁻ + Br", "ωB97M-V": 1.88, "PBE0-D3(BJ)": 1.93, "r²SCAN-D4": 2.01, "B2GP-PLYP-D3(BJ)": 1.95, "CCSD(T)": 1.82}, {"member": "e⁻ + InH2Br → InH2⁻ + Br", "ωB97M-V": 2.26, "PBE0-D3(BJ)": 2.34, "r²SCAN-D4": 2.37, "B2GP-PLYP-D3(BJ)": 2.36, "CCSD(T)": 2.25}], "agreement": {"margin": 0.05, "all methods": {"on_each_member's_sign": {"agree": 3, "disagree": 0}, "on_each_pair's_order": {"agree": 3, "disagree": 0}}, "PBE0-D3(BJ) against ωB97M-V": {"on_each_member's_sign": {"agree": 3, "disagree": 0}, "on_each_pair's_order": {"agree": 3, "disagree": 0}, "mean_difference": 0.0267, "mean_absolute_difference_as_percent_of_the_mean_size": 2.3, "mean_absolute_difference_in_changes_between_members_as_percent_of_their_mean_size": 7.8}, "r²SCAN-D4 against ωB97M-V": {"on_each_member's_sign": {"agree": 3, "disagree": 0}, "on_each_pair's_order": {"agree": 3, "disagree": 0}, "mean_difference": 0.0633, "mean_absolute_difference_as_percent_of_the_mean_size": 3.8, "mean_absolute_difference_in_changes_between_members_as_percent_of_their_mean_size": 10.8}, "B2GP-PLYP-D3(BJ) against ωB97M-V": {"on_each_member's_sign": {"agree": 3, "disagree": 0}, "on_each_pair's_order": {"agree": 3, "disagree": 0}, "mean_difference": 0.103, "mean_absolute_difference_as_percent_of_the_mean_size": 4.0, "mean_absolute_difference_in_changes_between_members_as_percent_of_their_mean_size": 4.2}, "CCSD(T) against ωB97M-V": {"on_each_member's_sign": {"agree": 3, "disagree": 0}, "on_each_pair's_order": {"agree": 3, "disagree": 0}, "mean_difference": -0.03, "mean_absolute_difference_as_percent_of_the_mean_size": 1.2, "mean_absolute_difference_in_changes_between_members_as_percent_of_their_mean_size": 3.0}}}]}